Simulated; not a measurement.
{"formula": "C16H16BrF3O2", "space_group": "P2_1", "property": "refractive index and optical absorption", "method": {"name": "r²SCAN+rVV10 by independent particles, moved to HSE06's gap, without excitons, local fields, phonons or spin–orbit coupling", "program": "dft", "known_error": "In our tests on three crystals of molecules or rare-gas atoms the refractive index was 6 to 9% too high, partly because their relaxed cells are denser than the measured ones."}, "notes": ["Local fields, which are strong in a molecule or a molecular ion, would lower the index most along its bonds, and can halve the birefringence, though they hardly changed a carbonate's.", "The onsets rest on HSE06's gap, which is too narrow in such crystals, and leave out excitons, which lower a real edge and so take back much of that error, or reverse it. In our two tests, that gap lay 0.3 and 0.4 eV above the measured edge of absorption.", "Coordinates of k are in the reciprocal axes of the conventional cell.", "The remaining notes are on the crystal's structure and ground state.", "In a crystal of molecules, the gap in r²SCAN+rVV10 was typically 35 to 45% narrower than by G₀W₀ in our tests."], "values": {"refractive_index_at_long_wavelengths": 1.72, "electronic_permittivity": 2.95, "refractive_index_at_589_nm": 1.76, "refractive_index_at_589_nm_by_polarisation": {"at 40° from a": 1.61, "along b": 1.71, "at 50° from c": 1.94}, "birefringence_at_long_wavelengths": 0.279, "birefringence_at_589_nm": 0.338, "abbe_number": 21, "onset_of_direct_absorption_at_1_per_μm_eV": 4.14, "onset_above_band_gap_eV": 0.05, "onset_of_direct_absorption_at_10_per_μm_eV": 4.17, "direct_absorption_at_589_nm_per_μm": 0, "efficiency_of_an_ideal_solar_cell_0.5_μm_thick_by_direct_absorption_percent": 0.0}, "structure": {"cell": {"a": 11.159, "b": 5.325, "c": 12.267, "beta": 100.58}, "sites": [["C", "2a", 0.0032, 0, 0.2893], ["C", "2a", 0.0055, 0.7203, 0.6501], ["C", "2a", 0.0781, 0.2724, 0.4452], ["C", "2a", 0.0879, 0.443, 0.8094], ["C", "2a", 0.1002, 0.8361, 0.3261], ["C", "2a", 0.1167, 0.1746, 0.9685], ["C", "2a", 0.1725, 0.1044, 0.4805], ["C", "2a", 0.1851, 0.887, 0.4216], ["C", "2a", 0.1897, 0.573, 0.8458], ["C", "2a", 0.1973, 0.377, 0.0286], ["C", "2a", 0.2653, 0.2855, 0.1409], ["C", "2a", 0.2734, 0.4987, 0.9503], ["C", "2a", 0.3423, 0.4899, 0.2075], ["C", "2a", 0.3734, 0.3282, 0.9237], ["C", "2a", 0.3803, 0.422, 0.3299], ["C", "2a", 0.4586, 0.1866, 0.3508], ["H", "2a", 0.0701, 0.4423, 0.4916], ["H", "2a", 0.0777, 0.8548, 0.6771], ["H", "2a", 0.109, 0.6658, 0.2801], ["H", "2a", 0.1338, 0.5263, 0.0425], ["H", "2a", 0.1967, 0.2184, 0.1874], ["H", "2a", 0.2119, 0.735, 0.8005], ["H", "2a", 0.2594, 0.7583, 0.4498], ["H", "2a", 0.2901, 0.6658, 0.2003], ["H", "2a", 0.298, 0.3966, 0.3657], ["H", "2a", 0.3214, 0.1221, 0.13], ["H", "2a", 0.3195, 0.6645, 0.9904], ["H", "2a", 0.424, 0.5273, 0.1727], ["H", "2a", 0.4104, 0.0211, 0.3125], ["H", "2a", 0.4302, 0.5805, 0.3735], ["H", "2a", 0.4577, 0.7069, 0.6826], ["H", "2a", 0.4844, 0.1487, 0.4396], ["O", "2a", 0.0616, 0.224, 0.8617], ["O", "2a", 0.0954, 0.9758, 0.0074], ["Br", "2a", 0.2856, 0.1806, 0.6116], ["F", "2a", 0.3297, 0.0979, 0.8898], ["F", "2a", 0.4258, 0.4214, 0.8419], ["F", "2a", 0.4636, 0.2904, 0.0112]], "relaxed_in": "r²SCAN+rVV10", "starting_structure": "a measured one from the Crystallography Open Database"}, "ground_state": {"method": "r²SCAN+rVV10", "program": "dft", "energy_above_hull_meV_per_atom": 193, "magnetic_order": "none"}, "notes_on_the_results": {"notes": ["Every transition is moved up by 0.79 eV, which makes the least direct gap 4.11 eV, as in HSE06. The band gap in HSE06 is 4.08 eV, and without phonons nothing is absorbed between the two.", "The transition across r²SCAN+rVV10's least direct gap, at the zone-boundary point k = (0.5, 0, −0.5), is weak: its Kane energy 2|p|²/m is 0.05 eV, as a mean over polarisations. The first transition at that point whose mean Kane energy is 1 eV or more lies 0.11 eV higher. But absorption is strong just above that gap, so the transition across the least direct gap doesn't describe the edge.", "Some polarisation reaches 1 per μm at 4.11 eV, and at 5.10 eV all of them do, a spread of 0.99 eV. The first polarisation lies along b and the last at 14° from c, 90° apart. In between, the strongest absorption falls back to 0.00 per μm, at 4.56 eV.", "Up to 11 eV, the mean ε₂, smoothed by 0.1 eV, has 5 peaks, of which the lowest in energy and the most prominent are 4.7 at 4.3 eV, 1.7 at 5.2 eV, 1.4 at 6.0 eV and 2.6 at 9.3 eV.", "The remaining notes are on the crystal's structure and ground state.", "Its volume ends 5% smaller than in the measured structure from which it began. The calculation leaves out thermal and zero-point expansion."]}, "run_times": {"this_property": ["HSE06 single point with band energies (76 atoms, 8 k-points, bands at 6 k-points): 48 s on 32 vCPUs (AMD EPYC).", "r²SCAN+rVV10 single point with independent-particle optics (76 atoms, 24 k-points, 12-point k-mesh for the optics, 298 bands, k·p interpolation between the k-points): 45 s on 16 vCPUs (AMD EPYC).", "r²SCAN+rVV10 single point with independent-particle optics (76 atoms, 24 k-points, 1 k-point for the optics, 105 empty bands): 56 s on 16 vCPUs (AMD EPYC).", "Together these used 53 vCPU-minutes."]}}